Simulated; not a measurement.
{"material": "Pnma CaZrO₃(010) on P6₃mc MoN(10-10)", "what": "A dielectric film's permittivity, and the inverse capacitance of its ideal interface, calculated in r²SCAN+rVV10", "check_against_measurements": "The interface capacitance from this method failed its check against measurements, so it is only an ideal, abrupt interface's and shouldn't be taken for a real device's. On six measured capacitors it did worse than guessing, being about 60 m²/F too low for two of amorphous Al₂O₃, for which sapphire stood in, and from 7 too low to 9 too high for the others. The permittivities were far better than guessing, but also missed the bars that were set beforehand: the static one through a few crystals with soft modes, and the electronic one narrowly.", "cell": {"method": "Both lattices are from r²SCAN+rVV10 in VASP, and the electrode is strained to fit the film. This is the pair's smallest fit, whose faces needn't be those that would grow. The learned potential PET-MAD, with D3's dispersion, relaxed 64 placings and chose the endings and how the two lie. r²SCAN+rVV10 in our DFT code then relaxed the stack to 0.01 eV/Å, within any symmetry that it nearly had, and with the electrode's last 3 Å held where that potential left it. The DFT runs have no spin. It wasn't searched for unstable modes, and nothing tests whether the two would react.", "film": {"bulk_lattice_lengths_A": [5.766, 7.999, 5.572], "atoms": 70, "thickness_between_outer_atoms_A": 26.8, "plane_at_the_interface_before_relaxing": "2 Zr and 2 O"}, "electrode": {"bulk_lattice_lengths_A": [5.733, 5.733, 5.637], "atoms": 32, "thickness_between_outer_atoms_A": 8.8, "plane_at_the_interface_before_relaxing": "2 N", "strain_in_the_plane": "+0.6% and −1.2%"}, "shortest_distance_across": "2.18 Å, from the electrode's N to the film's Zr"}, "definitions": "The permittivity is along the film's normal. For a film of thickness t, 1/C per area is t/(ε ε₀) plus this one interface's inverse capacitance, and a capacitor's other interface adds its own. t counts from where the film would begin if all its atoms had the density of its middle, and each Å by which that plane is moved into the film adds 11.29/ε m²/F. A negative value only means that the film acts thinner than t. The added oxide thickness is the same quantity in Å of SiO₂. The electrode's imperfect screening is included. A small part of that, the Fermi level's rise within its bands, was worked out from its levels outside the program. Here t counts from 0.61 Å above the electrode's highest atom. Our DFT code's own output counts t from the input's dielectric_boundary, midway between the two sides, and lacks that small part, so it prints another value.", "with_relaxed_ions": {"method": "r²SCAN+rVV10, on 5×5 k-points with 0.15 eV of Gaussian smearing. A charged sheet over the film draws in 3×10¹² holes per cm², and the values come from a straight line through the potential's change in the film. The ions relax in its field, at 0 K, with the film free along its normal and in shear but clamped in its plane. Constant forces cancel those that the first relaxation left. Electrons were tried first, with frozen ions, and gave no value.", "program": "Our DFT code (PAW, 500 eV)", "known_error": "The permittivity was a median of 4% from measurements at room temperature, on 39 crystals, but four of the five measured above 30 came out 18 to 110% too high. The inverse capacitance failed its check, and in trials on about 40 stacks a thicker film, a tighter relaxation or an electrode's finer k-mesh moved it by up to 0.8 m²/F, but for one that then fell into another structure.", "warnings": ["Some of these results are doubtful; see the notes after them."], "errors_from_the_lines_bend_and_any_leak_alone": {"permittivity": 1.0, "inverse_capacitance_m2_per_F": 0.08}, "static_permittivity": 47.7, "inverse_interface_capacitance_m2_per_F": 1.4, "added_oxide_thickness_A": 0.5, "notes_on_the_results": {"warnings": ["The gate stack's results may be inaccurate because the permittivity varies by 2.4% near the middle of the film. Use a thicker film of one material.", "So high a permittivity rests on a soft mode, and is very sensitive to the lattice and the temperature."]}}, "with_frozen_ions": {"method": "r²SCAN+rVV10, on 5×5 k-points with 0.15 eV of Gaussian smearing. A charged sheet over the film draws in 3×10¹² holes per cm², and the values come from a straight line through the potential's change in the film. The ions are frozen. Electrons were tried first, with frozen ions, and gave no value.", "program": "Our DFT code (PAW, 500 eV)", "known_error": "The permittivity was 5% too high on average, against 36 measured crystals. This inverse capacitance wasn't compared with measurements. A k-mesh twice as fine moved it by up to 0.3 m²/F on ten electrodes. VASP repeated it within 0.5 on five of the six stacks that had a value in both codes.", "errors_from_the_lines_bend_and_any_leak_alone": {"permittivity": 0.005, "inverse_capacitance_m2_per_F": 0.04}, "electronic_permittivity": 4.23, "inverse_interface_capacitance_m2_per_F": -0.4, "added_oxide_thickness_A": -0.1}, "bulk_crystal": {"method": "The dielectric response of the film's bulk crystal in r²SCAN+rVV10, along the film's normal, at 0 K and in a fixed cell", "program": "our DFT code", "known_error": "Against measurements, the electronic value was 5% too high on average (41 crystals). The static one was a median of 5% off (43), but up to 60% too high where a mode is soft, and over three times too high in rutile.", "warnings": ["Some of these results are doubtful; see the notes after them."], "pressure_at_this_lattice_GPa": -0.7, "static_permittivity": 49.4, "electronic_permittivity": 4.23, "notes_on_the_results": {"warnings": ["The static dielectric tensor may be off by 0.2% because a polar mode is soft. Rerun with .accuracy('high') and without any SCF tolerance, then compare the two tensors."]}}, "structure": {"about": "As relaxed above. The first 70 atoms are the film's.", "cell_in_the_plane_A": [[5.572, 0.0], [0.0, 5.766]], "symbols": "Ca Ca O O O O Zr Zr O O Ca Ca O O O O Zr Zr O O Ca Ca O O O O Zr Zr O O Ca Ca O O O O Zr Zr O O Ca Ca O O O O Zr Zr O O Ca Ca O O O O Zr Zr O O Ca Ca O O O O Zr Zr O O N N Mo Mo Mo Mo N N N N Mo Mo Mo Mo N N N N Mo Mo Mo Mo N N N N Mo Mo Mo Mo N N", "positions_A": "2.92 0.41 42.33; 5.44 3.29 42.33; 3.33 2.64 42.51; 5.03 5.52 42.51; 1.05 1.82 41.00; 1.74 4.70 41.00; 0.02 0.07 40.58; 2.77 2.95 40.58; 4.53 4.01 40.15; 3.83 1.13 40.15; 2.85 5.52 38.53; 5.51 2.63 38.53; 2.19 3.18 38.54; 0.60 0.30 38.54; 3.89 1.21 37.01; 4.47 4.09 37.01; 2.79 2.94 36.55; 0.00 0.05 36.55; 1.69 4.67 36.09; 1.10 1.79 36.09; 2.71 0.36 34.55; 0.08 3.24 34.55; 3.39 2.69 34.55; 4.97 5.58 34.55; 1.10 1.78 33.02; 1.69 4.67 33.02; 0.00 0.05 32.56; 2.79 2.94 32.56; 4.47 4.09 32.10; 3.89 1.21 32.10; 2.86 5.52 30.56; 5.50 2.64 30.56; 2.18 3.18 30.56; 0.61 0.30 30.56; 3.89 1.21 29.03; 4.47 4.09 29.03; 2.79 2.94 28.57; 0.00 0.06 28.57; 1.69 4.67 28.10; 1.10 1.79 28.10; 2.71 0.36 26.57; 0.08 3.24 26.57; 3.39 2.70 26.57; 4.97 5.58 26.57; 1.09 1.79 25.02; 1.69 4.68 25.02; -0.01 0.06 24.58; 2.80 2.94 24.58; 4.49 4.08 24.13; 3.87 1.20 24.13; 2.83 5.53 22.58; 5.53 2.65 22.58; 2.21 3.18 22.58; 0.58 0.30 22.58; 3.86 1.20 21.03; 4.50 4.08 21.03; 2.81 2.95 20.58; 5.55 5.84 20.58; 1.68 4.67 20.18; 1.11 1.79 20.18; 2.66 0.37 18.66; 0.13 3.25 18.66; 3.45 2.73 18.56; 4.91 5.61 18.56; 1.25 1.69 17.28; 1.53 4.58 17.28; 0.07 0.19 16.59; 2.72 3.07 16.59; 4.19 4.47 15.71; 4.17 1.59 15.71; 4.22 1.63 6.00; 4.14 4.51 6.00; 2.90 0.24 6.69; 2.84 3.01 6.80; 5.46 3.13 6.69; 5.52 0.13 6.80; 1.36 1.61 7.27; 1.43 4.50 7.27; 4.27 3.04 8.32; 4.09 0.16 8.32; 0.02 4.54 9.02; 0.01 1.54 9.04; 2.77 1.66 9.02; 2.78 4.42 9.04; 1.32 3.04 9.92; 1.47 0.16 9.92; 4.24 4.50 10.73; 4.12 1.62 10.73; 2.80 3.14 11.60; 2.80 0.11 11.63; -0.01 0.26 11.60; 5.56 2.99 11.63; 1.35 4.51 12.36; 1.44 1.62 12.36; 4.26 0.16 13.27; 4.10 3.04 13.27; 0.02 1.71 13.92; 0.02 4.37 13.92; 2.77 4.59 13.92; 2.77 1.49 13.92; 1.29 0.17 14.78; 1.49 3.05 14.78"}, "run_times": ["structure search with the learned potential PET-MAD and D3 (102 atoms): 321 s on 16 vCPUs (AMD EPYC).", "r²SCAN+rVV10 relaxation of the stack in our DFT code (102 atoms): 353 s on 16 vCPUs (AMD EPYC).", "r²SCAN+rVV10 gating of the stack with frozen ions in our DFT code, 2 runs (102 atoms): 407 to 437 s each on 16 vCPUs (AMD EPYC).", "r²SCAN+rVV10 gating of the stack with relaxed ions in our DFT code (102 atoms): 902 s on 32 vCPUs (AMD EPYC).", "r²SCAN+rVV10 dielectric response of the bulk crystal in our DFT code (20 atoms): 109 s on 16 vCPUs (AMD EPYC)."]}